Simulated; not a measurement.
{"formula": "Ti4Co7Ge6", "space_group": "Im-3m", "property": "Bader charges", "method": {"name": "r²SCAN, with Bader's analysis of the density", "program": "our DFT code", "known_error": "In our tests on over 100 crystals, our DFT code's and VASP's mean charges of an element differed by 0.01 e in the median, and by about 0.3 e at most, in perchlorates, where our DFT code's match a calculation with all the electrons."}, "notes": ["Sites are numbered by element in the order of the structure's list, and are given only where an element's atoms differ by 0.05 e or more.", "A Bader charge is not an oxidation state: in a salt it's usually smaller, and in an alloy it also counts how the atoms share the space.", "Our own script averages the atoms' charges, and gives any maximum of the density on a bond between two like atoms of a non-metal or metalloid to those atoms.", "Electrons between the atoms, as in an electride, count as an atom's unless the density has a maximum there.", "The remaining notes are on the crystal's structure and ground state.", "r²SCAN puts the magnetic metals Cr, Fe and Co too low in energy beside many of their compounds, so one that has been made can seem unstable, most of all where that element is among its competing phases.", "r²SCAN can give a metal moments that are too large, or that the real one lacks, and can choose the wrong order."], "caution": "The crystal's structure or ground state is in some doubt; see the notes after the results.", "values": {"mean_charges_e": {"Ti": 1.46, "Co": -0.43, "Ge": -0.47}, "charges_of_unlike_sites_e": {"Co1": -0.37, "Co2": -0.44}, "mean_basin_volumes_Å3": {"Ti": 9.8, "Co": 12.5, "Ge": 15.6}}, "structure": {"cell": {"a": 7.613}, "sites": [["Ti", "8c", 0.25, 0.25, 0.25], ["Co", "2a", 0, 0, 0], ["Co", "12d", 0.25, 0, 0.5], ["Ge", "12e", 0.3117, 0, 0]], "relaxed_in": "r²SCAN", "starting_structure": "a calculated one from the Materials Project"}, "ground_state": {"method": "r²SCAN", "program": "our DFT code", "energy_above_hull_meV_per_atom": 30, "magnetic_order": "ferrimagnetic"}, "notes_on_the_results": {"notes": ["The remaining notes are on the crystal's structure and ground state.", "In its magnetic order, a distortion strains the crystal by up to 0.3% and shifts atoms by up to 0.02 Å, which is averaged out in the structure that is given."]}, "run_times": {"this_property": ["Our DFT code, r²SCAN single point with Bader charges (17 atoms, 500 k-points, spin-polarised): 2.6 min on 16 vCPUs (AMD EPYC)."]}}